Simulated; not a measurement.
{"material": "anatase TiO₂ with 1 Ba for Ti and 2 F for O in 16 formula units, in the lowest arrangement found, stress-free", "wanted": "its permittivity, soft modes and gap, as a capacitor's dielectric", "series": ["anatase TiO₂ with 1 Ba for Ti in 16 formula units, made neutral, in the lowest arrangement found, stress-free: what makes it neutral changes", "anatase TiO₂ with 1 M for Ti and 2 F for O in 16 formula units, in the lowest arrangement found, stress-free: M changes", "anatase TiO₂ with n times 1 Ba for Ti and 2 F for O, in the lowest arrangement found, stress-free: the share changes"], "method": "Plane-wave PAW DFT in VASP 6.6.1 (a patched build, r10), at 0 K and without spin, in a neutral periodic cell, Ti₁₅BaO₃₀F₂. It has a cutoff of 600 eV, mostly the GW potentials, a correction for Pulay stress, and 4 k-points, moved a quarter of a step off Γ. The learned potential PET-MAD relaxed all 104 distinct arrangements of the added and missing atoms. It then searched for distortions from 222 shaken starts, and PBEsol relaxed its lowest 2 minima and went on from the lowest. The arrangements had two searches, of which the second and longer favoured symmetric ones, and replaced the first only if PBEsol put it 3 meV per formula unit lower. Each functional relaxed the atoms and the lattice itself, and went on downhill wherever a vibration at Γ was unstable, alone or with a strain, whose stiffness was taken from the learned potential. So only distortions with this cell's period were tried. Force constants are by central differences: along all 141 directions in PBEsol, and along the soft and polar ones (21 in r²SCAN+rVV10 and 24 in the LDA) in the others, with PBEsol's between the rest. Optical permittivities and Born charges are by perturbation theory, which VASP doesn't have for meta-GGAs. So each permittivity that is labelled r²SCAN+rVV10 has that functional's structure and forces, but PBEsol's optical part and Born charges on that structure. For fields of 1 MV/cm, the atoms are relaxed at fixed strain under the field's forces on their zero-field Born charges, with the symmetry that the field leaves. Gaps are on a finer mesh through Γ. A hybrid's is for the r²SCAN+rVV10 structure, as PBEsol's gap there plus the hybrid's change from it on a coarse mesh. The dielectric-dependent hybrid is PBE0 with its share of exact exchange set to 1 over PBEsol's mean optical permittivity there.", "definitions": "Permittivities are relative and at fixed strain, for one domain with classical ions at 0 K, and have no part from moving walls, hopping defects or carriers. a, b and c are the conventional axes of the ideal anatase structure, as this cell deforms them. Where it shears them, values along a, b and c are along the three perpendicular directions that lie nearest to them. A mean is a third of the trace. A numerical range is for every force constant being 0.1 eV/Å² stiffer or softer, and a permittivity is given as over a value where a direction that carries a dipole is too flat to resolve. The permittivity between two fields is the change in electric displacement over the change in field, each applied to the relaxed cell. An axis's soft mode is the lowest transverse vibration that gives at least a tenth of the ions' permittivity along it, or else the one that gives most. Where several give about a tenth, a slight change in the forces can change which that is. A negative frequency is an imaginary one. A polar distortion is one that allows a polarisation which the ions on their ideal sites wouldn't, and may be only a dopant's off-centring. Shifts are from the nearest ideal sites, less the anions' mean shift. Their polarisation has no part from the electrons, and includes that of the atoms that move around a dopant or vacancy, which isn't ferroelectricity. Space groups hold within 0.012 Å, and coordinations are Hoppe's effective ones. A cell's framework is the bonds of the cations on Ti's sites, up to 1.3 times each one's mean length. The cell counts as its phase while it keeps most of the ideal framework's bonds, gains few others, and keeps roughly its shape, so it may be tilted, distorted, or rebuilt around a dopant.", "known_errors": ["Against measurements, where the first method is judged by marks that were set beforehand. In these checks alone, a cell with any polar distortion counts as having a 1/ε of 0, since none of the measured crystals is ferroelectric.", "1/ε of rutile, anatase, SnO₂ and GeO₂ at room temperature, in r²SCAN+rVV10, PBEsol and the LDA: 7 values are off by a mean 27%, 31% and 21%, or with signs −23%, −31% and −19% (mark 20%). That misses.", "1/ε of rutile, titanates and BaZrO₃ under 50 K, in r²SCAN+rVV10, PBEsol and the LDA: 6 values are off by a mean 32%, 49% and 31%, or with signs −27%, −49% and −2.7% (mark 20%). That misses.", "1/ε between undoped oxides or their axes, in r²SCAN+rVV10, PBEsol and the LDA: 20 changes are off by 23%, 24% and 26% of their mean size (mark 50%); the sign is right in 20, 20 and 20 of 20 (mark 80%). That passes. Scored again afterwards, with each polar cell's own permittivity: 20 changes are off by 24%, 26% and 26% of their mean size; the sign is right in 20, 19 and 20 of 20.", "1/ε with doping or alloying, in rutile, perovskites and MgO, where Al in rutile has only a sign, in r²SCAN+rVV10, PBEsol and the LDA: 7 changes are off by 132%, 122% and 136% of their mean size (mark 50%); the sign is right in 8, 5 and 7 of 10 (mark 80%). That misses. Scored again afterwards, with each polar cell's own permittivity: 7 changes are off by 62%, 72% and 63% of their mean size; the sign is right in 8, 6 and 7 of 10.", "SrTiO₃'s permittivity between ±1 MV/cm at room temperature, from a fit that is probably extrapolated, and which of two directions in rutile a field lowers more, in r²SCAN+rVV10, PBEsol and the LDA: 1 value is off by 39%, 54% and 17%, or with signs 39%, 54% and 17% (mark 30%); the sign is right in 1, 1 and 1 of 1 (mark 100%). That misses.", "Undoped oxides' soft modes at room temperature, in r²SCAN+rVV10, PBEsol and the LDA: 11 values are off by a mean 17%, 27% and 15%, or with signs −14%, −27% and −9% (mark 15%). That misses.", "Undoped oxides' lattice constants at room temperature, in r²SCAN+rVV10, PBEsol and the LDA: 12 values are off by a mean 0.2%, 0.3% and 1.2%, or with signs −0.2%, −0.3% and −1.2% (mark 0.5%). That passes.", "Undoped oxides' optical permittivity, which for the first method is PBEsol's on its structure, in r²SCAN+rVV10, PBEsol and the LDA: 7 values are off by a mean 15%, 16% and 15%, or with signs 15%, 16% and 15% (mark 10%). That misses.", "Undoped oxides' gaps, mostly optical ones, in HSE06, the dielectric-dependent hybrid, r²SCAN+rVV10, PBEsol and the LDA: 18 values are off by a mean 8%, 6%, 29%, 42% and 40%, or with signs −2.6%, 3.0%, −29%, −42% and −40% (mark 10%); 11 changes are off by 38%, 20%, 38%, 48% and 43% of their mean size (mark 50%); the sign is right in 10, 11, 10, 9 and 10 of 11 (mark 80%). That passes.", "A ferroelectric cell's permittivity is that of one frozen domain. So a dopant or strain that makes it more polar can lower it here, and yet raise it at room temperature, by bringing the Curie point nearer. No such permittivity has a check against measurements.", "A finer k-mesh moved a soft mode's force constant by up to 0.1 eV/Å² in rutile, anatase and SrTiO₃, which is about 3% of a permittivity of 100, and 30% of one of 1,000. Equivalent axes can differ by as much. Four cases were repeated whole on finer meshes, which moved their gaps by under 1%.", "In the first 63 repeats in Quantum ESPRESSO, with other potentials, PBEsol's 1/ε differed by a median 3%. Soft crystals differed more: KTaO₃'s permittivity was about 330 here and 2,500 there, and BaO's 109 and 75.", "A doped cell is one arrangement, and not an average over them. So the arrangement, and the cell's shape, can decide the sign of a change, and of a trend with the share.", "The learned potential slightly favours polar forms. Of the first 135 cells that were searched again from another seed, two ended lower, by 1 and 4 meV per formula unit. "], "static_permittivity_along_a_b_c": {"r²SCAN+rVV10": [49.1, 49.1, 26.2], "PBEsol": [53.0, 53.0, 27.8], "LDA": [43.7, 43.7, 25.5]}, "mean_static_permittivity": {"r²SCAN+rVV10": 41.5, "PBEsol": 44.6, "LDA": 37.7}, "optical_permittivity_along_a_b_c": {"PBEsol on the r²SCAN+rVV10 structure": [6.2, 6.2, 5.86], "PBEsol": [6.19, 6.19, 5.86], "LDA": [6.22, 6.22, 5.89]}, "along b (the most polarisable axis in PBEsol)": {"static_permittivity's_numerical_range": {"r²SCAN+rVV10": [48.1, 50.6], "PBEsol": [51.9, 54.4], "LDA": [43.0, 44.8]}, "permittivity_between_fields_of_±1_MV_per_cm": {"r²SCAN+rVV10": 48.7, "PBEsol": 52.5, "LDA": 43.7}, "polarisation_gained_in_each_field_uC_per_cm2": {"r²SCAN+rVV10": [4.22, 4.22], "PBEsol": [4.56, 4.56], "LDA": [3.78, 3.78]}, "energy_stored_in_each_field_J_per_cm3": {"r²SCAN+rVV10": [2.1, 2.1], "PBEsol": [2.26, 2.26], "LDA": [1.89, 1.89]}}, "soft_mode_along_a_b_c_per_cm": {"r²SCAN+rVV10": [242, 242, 290], "PBEsol": [234, 234, 280], "LDA": [241, 241, 310]}, "its_share_of_the_ions'_permittivity": {"r²SCAN+rVV10": [0.21, 0.21, 0.1], "PBEsol": [0.28, 0.28, 0.11], "LDA": [0.12, 0.12, 0.47]}, "the_cell's_lowest_and_highest_optical_vibration_per_cm": {"PBEsol": [44, 827]}, "gap_eV": {"r²SCAN+rVV10": 2.47, "PBEsol": 2.09, "LDA": 2.07, "HSE06": 3.64, "dielectric-dependent hybrid": 3.58}, "dielectric-dependent_hybrid's_share_of_exact_exchange": 0.164, "space_group": {"r²SCAN+rVV10": "P-4m2", "PBEsol": "P-4m2", "LDA": "P-4m2"}, "a_b_c_A": {"r²SCAN+rVV10": [3.776, 3.776, 10.151], "PBEsol": [3.773, 3.773, 10.154], "LDA": [3.743, 3.743, 10.069]}, "angles_deg": {"r²SCAN+rVV10": [90.0, 90.0, 90.0], "PBEsol": [90.0, 90.0, 90.0], "LDA": [90.0, 90.0, 90.0]}, "volume_per_formula_unit_A3": {"r²SCAN+rVV10": 36.19, "PBEsol": 36.14, "LDA": 35.27}, "mean_polar_shift_of_Ti_along_a_b_c_A": {"r²SCAN+rVV10": [0.0, 0.0, 0.0], "PBEsol": [0.0, 0.0, 0.0], "LDA": [0.0, 0.0, 0.0]}, "what_explains_them_in_r²SCAN+rVV10": {"by_element": {"Ti": {"mean_bond_A": 1.937, "shortest_bond_A": 1.797, "coordination": 5.7, "largest_shift_A": 0.28, "mean_PBEsol_born_charge_along_a_b_c_e": [6.3, 6.3, 5.61]}, "Ba": {"mean_bond_A": 2.522, "shortest_bond_A": 2.514, "coordination": 6.0, "largest_shift_A": 0.0, "mean_PBEsol_born_charge_along_a_b_c_e": [2.7, 2.7, 3.21]}, "O": {"largest_shift_A": 0.69, "mean_PBEsol_born_charge_along_a_b_c_e": [-3.09, -3.09, -2.85]}, "F": {"largest_shift_A": 0.95, "mean_PBEsol_born_charge_along_a_b_c_e": [-2.22, -2.22, -0.87]}}, "framework's_bonds": {"ideal": 96, "lost": 2, "new": 0}, "valence_edge": {"over_the_mean_potential_at_the_oxygen_cores_eV": 122.43, "elements'_shares": {"O": 0.92}}, "conduction_edge": {"over_the_mean_potential_at_the_oxygen_cores_eV": 124.9, "elements'_shares": {"Ti": 0.98}}}, "changes": {"from": "anatase TiO₂, stress-free", "1000 over the mean static permittivity": {"r²SCAN+rVV10": 3.1, "PBEsol": 3.1, "LDA": 4.1, "methods_agree_on_the_sign": "yes"}, "the permittivity between fields of ±1 MV/cm along the most polarisable axis": {"r²SCAN+rVV10": -8.6, "PBEsol": -10.1, "LDA": -9.4, "methods_agree_on_the_sign": "yes"}, "the gap, in eV": {"r²SCAN+rVV10": -0.08, "PBEsol": -0.05, "LDA": -0.04, "HSE06": -0.05, "dielectric-dependent hybrid": 0.08, "methods_agree_on_the_sign": "no"}}, "r²SCAN+rVV10_structure": {"cell_A": [[7.552, 0.0, 0.002], [0.0, 7.552, 0.003], [-0.003, -0.004, 10.151]], "fractional_positions": {"Ti": "0.0000 0.0035 0.9955; 0.2465 0.2500 0.5045; 0.0000 0.2500 0.2500; 0.2460 0.0040 0.7500; 0.0000 0.4965 0.9955; 0.2575 0.7500 0.5275; 0.0000 0.7500 0.2397; 0.2460 0.4960 0.7500; 0.5000 0.9925 0.9725; 0.7535 0.2500 0.5045; 0.5000 0.2500 0.2603; 0.7540 0.0040 0.7500; 0.5000 0.5075 0.9725; 0.7425 0.7500 0.5275; 0.7540 0.4960 0.7500", "Ba": "0.5000 0.7500 0.2500", "O": "0.0000 0.0033 0.1957; 0.2469 0.2500 0.7051; 0.0000 0.2500 0.4551; 0.2465 0.0029 0.9467; 0.2471 0.0035 0.5533; 0.0000 0.2500 0.0449; 0.2467 0.2500 0.3043; 0.0000 0.0031 0.7949; 0.0000 0.4967 0.1957; 0.2525 0.7500 0.7182; 0.2465 0.4971 0.9467; 0.2471 0.4965 0.5533; 0.0000 0.7500 0.0432; 0.1921 0.7500 0.3441; 0.0000 0.4969 0.7949; 0.5000 0.0579 0.1559; 0.7531 0.2500 0.7051; 0.5000 0.2500 0.4568; 0.7535 0.0029 0.9467; 0.7529 0.0035 0.5533; 0.7533 0.2500 0.3043; 0.5000 0.9975 0.7818; 0.5000 0.4421 0.1559; 0.7475 0.7500 0.7182; 0.5000 0.7500 0.5003; 0.7535 0.4971 0.9467; 0.7529 0.4965 0.5533; 0.5000 0.7500 0.9997; 0.8079 0.7500 0.3441; 0.5000 0.5025 0.7818", "F": "0.0000 0.7500 0.5515; 0.5000 0.2500 0.9485"}}, "run_times": ["a search with the learned potential PET-MAD (48 atoms): 562 s on 16 vCPUs (AMD EPYC).", "a search with the learned potential PET-MAD (48 atoms): 727 s on 32 vCPUs (AMD EPYC).", "PBEsol relaxation in VASP, 3 runs (48 atoms): 217 to 1,136 s each on 32 vCPUs (AMD EPYC).", "PBEsol forces on displaced atoms in VASP, 2 runs (48 atoms): 1,424 to 2,616 s each on 32 vCPUs (AMD EPYC, Intel Xeon).", "r²SCAN+rVV10 relaxation in VASP (48 atoms): 1,370 s on 32 vCPUs (Intel Xeon).", "PBEsol permittivity and Born charges by perturbation theory in VASP, 2 runs (48 atoms): 1,552 to 2,460 s each on 32 vCPUs (AMD EPYC).", "r²SCAN+rVV10 forces on displaced atoms in VASP, 2 runs (48 atoms): 1,475 to 1,543 s each on 32 vCPUs (AMD EPYC, Intel Xeon).", "r²SCAN+rVV10 relaxation under constant forces in VASP, 2 runs (48 atoms): 584 to 1,365 s each on 32 vCPUs (AMD EPYC).", "r²SCAN+rVV10 levels on a fine mesh in VASP (48 atoms): 1,750 s on 32 vCPUs (AMD EPYC).", "PBEsol relaxation under constant forces in VASP (48 atoms): 374 s on 32 vCPUs (AMD EPYC).", "PBEsol levels on a fine mesh in VASP, 2 runs (48 atoms): 548 to 1,186 s each on 32 vCPUs (AMD EPYC, Intel Xeon).", "LDA relaxation in VASP (48 atoms): 186 s on 32 vCPUs (Intel Xeon).", "LDA forces on displaced atoms in VASP, 2 runs (48 atoms): 252 to 962 s each on 32 vCPUs (AMD EPYC).", "LDA permittivity and Born charges by perturbation theory in VASP (48 atoms): 2,783 s on 32 vCPUs (AMD EPYC).", "LDA relaxation under constant forces in VASP (48 atoms): 229 s on 32 vCPUs (Intel Xeon).", "LDA levels on a fine mesh in VASP (48 atoms): 1,137 s on 32 vCPUs (AMD EPYC).", "HSE06 single point in VASP (48 atoms): 1,825 s on 32 vCPUs (Intel Xeon).", "dielectric-dependent hybrid single point in VASP (48 atoms): 1,943 s on 32 vCPUs (AMD EPYC)."]}